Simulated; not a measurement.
{"formula": "Rb2LiIrF6", "space_group": "Fm-3m", "property": "Bader charges", "method": {"name": "r²SCAN, with Bader's analysis of the density", "program": "our DFT code", "known_error": "In our tests on over 100 crystals, our DFT code's and VASP's mean charges of an element differed by 0.01 e in the median, and by about 0.3 e at most, in perchlorates, where our DFT code's match a calculation with all the electrons."}, "notes": ["A Bader charge is not an oxidation state: in a salt it's usually smaller, and in an alloy it also counts how the atoms share the space.", "Our own script averages the atoms' charges, and gives any maximum of the density on a bond between two like atoms of a non-metal or metalloid to those atoms.", "The values leave out spin–orbit coupling.", "The remaining notes are on the crystal's structure and ground state.", "In our tests on compounds of Rh, Ir, Pd, Pt or Au with oxygen or a halogen, the gap in r²SCAN was typically 30 to 50% narrower than HSE06's, which may itself be too wide.", "With spin–orbit coupling a gap in r²SCAN is usually too narrow, so it needn't be nearer the real one than the gap without."], "structure": {"cell": {"a": 8.245}, "sites": [["Rb", "8c", 0.25, 0.25, 0.25], ["Li", "4a", 0, 0, 0], ["Ir", "4b", 0.5, 0.5, 0.5], ["F", "24e", 0.2544, 0, 0]], "relaxed_in": "r²SCAN", "starting_structure": "a calculated one from the Materials Project"}, "values": {"mean_charges_e": {"Rb": 0.91, "Li": 0.93, "Ir": 1.69, "F": -0.74}, "mean_basin_volumes_Å3": {"Rb": 21.7, "Li": 3.2, "Ir": 13.3, "F": 13.4}}, "ground_state": {"method": "r²SCAN", "program": "our DFT code", "energy_above_hull_meV_per_atom": 8, "magnetic_order": "none"}, "run_times": {"this_property": ["Our DFT code, r²SCAN single point with Bader charges (10 atoms, 7×7×7 k-mesh): 4 s on 4 vCPUs (AMD EPYC)."]}}